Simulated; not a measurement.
{"formula": "Rh4Ir3Cu", "space_group": "C2/m", "property": "Bader charges", "method": {"name": "r²SCAN, with Bader's analysis of the density", "program": "our DFT code", "known_error": "In our tests on over 100 crystals, our DFT code's and VASP's mean charges of an element differed by 0.01 e in the median, and by about 0.3 e at most, in perchlorates, where our DFT code's match a calculation with all the electrons."}, "notes": ["Sites are numbered by element in the order of the structure's list, and are given only where an element's atoms differ by 0.05 e or more.", "A Bader charge is not an oxidation state: in a salt it's usually smaller, and in an alloy it also counts how the atoms share the space.", "Our own script averages the atoms' charges, and gives any maximum of the density on a bond between two like atoms of a non-metal or metalloid to those atoms.", "Electrons between the atoms, as in an electride, count as an atom's unless the density has a maximum there.", "The values leave out spin–orbit coupling."], "values": {"mean_charges_e": {"Rh": 0.03, "Ir": -0.13, "Cu": 0.27}, "charges_of_unlike_sites_e": {"Rh1": 0.06, "Rh2": 0.0, "Ir1": -0.08, "Ir2": -0.16}, "mean_basin_volumes_Å3": {"Rh": 13.4, "Ir": 15.1, "Cu": 10.2}}, "structure": {"cell": {"a": 8.484, "b": 3.793, "c": 7.614, "beta": 116.83}, "sites": [["Rh", "4i", 0.2451, 0, 0.8699], ["Rh", "4i", 0.2537, 0, 0.379], ["Ir", "2a", 0, 0, 0], ["Ir", "4i", 0.4977, 0, 0.7537], ["Cu", "2c", 0, 0, 0.5]], "relaxed_in": "r²SCAN", "starting_structure": "a calculated one from the Alexandria database"}, "ground_state": {"method": "r²SCAN", "program": "our DFT code", "energy_above_hull_meV_per_atom": 13, "magnetic_order": "none"}, "run_times": {"this_property": ["Our DFT code, r²SCAN single point with Bader charges (8 atoms, 882 k-points): 17 s on 16 vCPUs (AMD EPYC)."]}}